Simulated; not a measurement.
{"formula": "Ni4Cu3In", "space_group": "Pmma", "property": "plasma frequency and Fermi velocity", "method": {"name": "r²SCAN", "program": "The DFT code and BoltzTraP2 26.3.1", "known_error": "In our tests on 28 metals, its plasma frequencies missed the measured ones by 13% in the median and were mostly too high, most of all in the magnets Fe and FeSn, at 1.7 and 2.6 times the measured."}, "notes": ["BoltzTraP2 interpolated the bands from 472 irreducible k-points. The sums over the Fermi surface are at 300 K, without spin–orbit coupling. The plasma frequency is Drude's, unscreened. All electrons are taken to have one mean free path λ, which isn't calculated. Correlations that make electrons heavier are left out.", "These are the figures of the magnetic order that is given, and can change much with that order."], "caution": "The crystal's structure or ground state is in some doubt; see the notes after the results.", "values": {"plasma_frequency_eV": 3.96, "rms_fermi_velocity_1e5_m_per_s": 3.53, "resistivity_times_mean_free_path_1e-16_ohm_m2": 12.7, "lowest_plasma_frequency_eV": 3.62, "highest_plasma_frequency_eV": 4.23, "resistivity_times_mean_free_path_along_best_axis_1e-16_ohm_m2": 11.6, "resistivity_times_mean_free_path_along_worst_axis_1e-16_ohm_m2": 14.4, "spin_polarisation_of_current_percent": 16}, "structure": {"cell": {"a": 8.264, "b": 5.349, "c": 4.316}, "sites": [["Ni", "4g", 0, 0.2332, 0], ["Ni", "4k", 0.25, 0.2313, 0.355], ["Cu", "2c", 0, 0, 0.5], ["Cu", "2e", 0.25, 0, 0.8558], ["Cu", "2f", 0.25, 0.5, 0.8952], ["In", "2d", 0, 0.5, 0.5]], "relaxed_in": "r²SCAN", "starting_structure": "a calculated one from the Alexandria database"}, "ground_state": {"method": "r²SCAN", "program": "dft", "energy_above_hull_meV_per_atom": 83, "magnetic_order": "ferromagnetic", "kind_of_order_is_decided_in_this_method": false}, "notes_on_the_results": {"notes": ["The plasma frequency is 4.23 eV along c, 4.01 along a and 3.62 along b, with a root mean square of 3.96.", "The resistivity times λ is 11.6 × 10⁻¹⁶ Ω m² along c, 12.3 along a and 14.4 along b, with a harmonic mean of 12.7.", "The mean plasma frequency is 3.02 eV for the majority spin and 2.56 eV for the minority spin, which add in squares. In these sums the two spins have 0.22 and 0.35 states per eV and atom, with root-mean-square velocities of 4.35 and 2.91 × 10⁵ m/s. With one relaxation time, the current's spin polarisation is 16%, in favour of the majority spin.", "The remaining notes are on the crystal's structure and ground state.", "The magnetic order is undecided, since the lowest states are too close to rank with confidence. DFT often gives a metal weak moments that the real one lacks, so this one's may not be real."]}, "run_times": {"this_property": ["r²SCAN single point with band energies, 8 runs (16 atoms, 480 k-points, spin-polarised): from 62 s (bands at 84 k-points) to 89 s (bands at 236 k-points) on 16 vCPUs (Intel Xeon), summing to 10 min.", "BoltzTraP2, band interpolation and Boltzmann transport, 3 runs (16 atoms): from 7 s (31 bands, 84 irreducible k-points) to 11 s (32 bands, 472 irreducible k-points) on 4 vCPUs (AMD EPYC), summing to 27 s.", "Together these used 2.7 vCPU-hours."]}}